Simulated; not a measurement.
{"formula": "Ti2Co2BiSb", "space_group": "Pm", "property": "effective masses", "method": {"name": "r²SCAN without spin–orbit coupling or phonons, as the bare bands' conductivity masses, averaged over each edge's carriers at 300 K", "program": "The DFT code and BoltzTraP2 26.3.1", "known_error": "We have no test on the edges of a gap that may lie between d levels, whose masses depend strongly on the functional."}, "notes": ["A carrier's mass is the harmonic mean over directions.", "The distance to the next band is the least at one k-point, among the states within 0.1 eV of the edge.", "Spin–orbit coupling on its heavy atoms can change the masses markedly.", "Coordinates of k are in the reciprocal axes of the conventional cell.", "The remaining notes are on the crystal's structure and ground state.", "r²SCAN puts the magnetic metals Cr, Fe and Co too low in energy beside many of their compounds, so one that has been made can seem unstable, most of all where that element is among its competing phases."], "caution": "Some of these results are doubtful; see the notes after them.", "structure": {"cell": {"a": 10.252, "b": 4.182, "c": 10.267, "beta": 109.5}, "sites": [["Ti", "1a", 0, 0, 0], ["Ti", "1a", 0.2448, 0, 0.7509], ["Ti", "1a", 0.4966, 0, 0.5038], ["Ti", "1a", 0.7462, 0, 0.2584], ["Ti", "1b", 0.1218, 0.5, 0.3845], ["Ti", "1b", 0.3713, 0.5, 0.1278], ["Ti", "1b", 0.6197, 0.5, 0.8759], ["Ti", "1b", 0.8744, 0.5, 0.6261], ["Co", "1a", 0.0015, 0, 0.752], ["Co", "1a", 0.2444, 0, 0.5075], ["Co", "1a", 0.5018, 0, 0.2585], ["Co", "1a", 0.7463, 0, 0.0022], ["Co", "1b", 0.1236, 0.5, 0.1221], ["Co", "1b", 0.3678, 0.5, 0.8736], ["Co", "1b", 0.6161, 0.5, 0.6236], ["Co", "1b", 0.8725, 0.5, 0.3853], ["Bi", "1a", 0.2466, 0, 0.2548], ["Bi", "1a", 0.4962, 0, 0.0034], ["Bi", "1a", 0.7476, 0, 0.7519], ["Bi", "1b", 0.873, 0.5, 0.1297], ["Sb", "1a", 0.9965, 0, 0.504], ["Sb", "1b", 0.1225, 0.5, 0.876], ["Sb", "1b", 0.371, 0.5, 0.6283], ["Sb", "1b", 0.6213, 0.5, 0.3796]], "relaxed_in": "r²SCAN", "starting_structure": "a calculated one from the Open Quantum Materials Database"}, "values": {"electron_mass_mₑ": 2.0, "electron_masses_by_direction_mₑ": {"along b": 1.9, "at 11° from a": 1.9, "at 11° from the normal to the ab plane": 2.0}, "electron_density_of_states_mass_mₑ": 4.2, "effective_density_of_conduction_states_at_300_K_per_cm3": 2.2e+20, "conduction_bottom_at": "Γ", "distance_to_the_next_conduction_band_eV": 0.0, "hole_mass_mₑ": 1.2, "hole_masses_by_direction_mₑ": {"along b": 0.91, "at 11° from the normal to the bc plane": 1.2, "at 11° from c": 1.6}, "hole_density_of_states_mass_mₑ": 2.9, "effective_density_of_valence_states_at_300_K_per_cm3": 1.2e+20, "valence_top_at": "Γ", "distance_to_the_next_valence_band_eV": 0.0}, "ground_state": {"method": "r²SCAN", "program": "dft", "energy_above_hull_meV_per_atom": 2, "magnetic_order": "none"}, "notes_on_the_results": {"notes": ["With spin–orbit coupling the conduction bottom is at a point near k = (0.08, 0.5, −0.08), so the electrons' masses may differ from these.", "The remaining notes are on the crystal's structure and ground state.", "Without spin–orbit coupling, a narrow gap in r²SCAN of a compound of Sb, Te, Hg or Tl can be too wide as well as too narrow."]}, "run_times": {"this_property": ["r²SCAN single point with band energies, 6 runs (24 atoms, 24 k-points): from 28 s (bands at 42 k-points) to 3.0 min (bands at 320 k-points) on 16 vCPUs (AMD EPYC), summing to 12 min.", "BoltzTraP2, band interpolation and Boltzmann transport (24 atoms, 20 bands, 799 irreducible k-points): 30 s on 4 vCPUs (AMD EPYC).", "Together these used 3.3 vCPU-hours."]}}